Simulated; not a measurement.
{"formula": "Zr2Co2Au", "space_group": "P4/mbm", "property": "electric field gradients and quadrupole couplings", "method": {"name": "r²SCAN", "program": "dft", "known_error": "These runs use the DFT code's usual PAW data, as the ground state did."}, "notes": ["The gradients are for atoms at rest. Vzz is the tensor's principal value of largest size. A coupling is the size of eQVzz/h, for the isotope's tabulated quadrupole moment Q (Stone, IAEA, INDC(NDS)-0833, 2021).", "Spin–orbit coupling is left out, which can move the gradients at and beside Au. In our tests it moved some heavy elements' by next to nothing, and Bi's in Bi₂Se₃ by over half.", "The gradients are those of the magnetic state, whose order, uneven filling of the orbitals or slight distortion can give a site a gradient or an asymmetry that the structure's symmetry forbids. Where it makes a site's atoms differ, the largest is given. An NQR line leaves out the hyperfine field of that order, which would split it.", "The remaining notes are on the crystal's structure and ground state.", "r²SCAN puts the magnetic metals Cr, Fe and Co too low in energy beside many of their compounds, so one that has been made can seem unstable, most of all where that element is among its competing phases.", "r²SCAN can give a metal moments that are too large, or that the real one lacks, and can choose the wrong order."], "caution": "Some of these results are doubtful; see the notes after them.", "structure": {"cell": {"a": 7.044, "c": 3.312}, "sites": [["Zr", "4g", 0.1786, 0.6786, 0], ["Co", "4h", 0.3821, 0.8821, 0.5], ["Au", "2b", 0, 0, 0.5]], "relaxed_in": "r²SCAN", "starting_structure": "a calculated one from the Open Quantum Materials Database"}, "values": {"sites": {"Zr": {"Vzz_1e21_V_per_m2": 5.33, "asymmetry": 0.38, "isotope": "91Zr", "quadrupole_coupling_size_MHz": 22.7, "highest_NQR_line_MHz": 6.63}, "Co": {"Vzz_1e21_V_per_m2": 3.87, "asymmetry": 0.79, "isotope": "59Co", "quadrupole_coupling_size_MHz": 39.3, "highest_NQR_line_MHz": 7.86}, "Au": {"Vzz_1e21_V_per_m2": 30.7, "asymmetry": 0.0, "Vzz_axis": "along c", "isotope": "197Au", "quadrupole_coupling_size_MHz": 406, "highest_NQR_line_MHz": 203}}}, "ground_state": {"method": "r²SCAN", "program": "dft", "energy_above_hull_meV_per_atom": 26, "magnetic_order": "antiferromagnetic"}, "notes_on_the_results": {"notes": ["By Löwdin's projections in the DFT code, Au's d orbitals hold 9.55 electrons, and dxy + dx²−y² − (dxz + dyz)/2 − dz² is −0.06, with z along the axis of Vzz. These counts move charge from anions to cations, so they compare only between sites with like neighbours, and to about 0.03 electron. A positive imbalance makes Vzz more positive, but uneven p orbitals, which aren't counted, often outweigh it.", "The gradient at Au is less sure than the known error says. Those of linear gold(I) were 11 to 38% too small, and those of square-planar gold(III) up to 1.9 mm/s off, most of all where the measured one is near zero.", "At Zr and Co, a coarser mesh of k-points may change the gradient by up to a quarter, or by 0.04 × 10²¹ V/m² where it is small."]}, "run_times": {"this_property": ["r²SCAN single point with electric field gradients (10 atoms, 2,430 k-points, spin-polarised): 2.1 min on 16 vCPUs (Intel Xeon).", "r²SCAN single point with electric field gradients on a coarser k-mesh as a check (10 atoms, 1,176 k-points, spin-polarised): 4.0 min on 4 vCPUs (Intel Xeon).", "r²SCAN single point (10 atoms, 500 k-points, spin-polarised): 50 s on 16 vCPUs (AMD EPYC).", "Together these used 64 vCPU-minutes."]}}